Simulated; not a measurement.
{"formula": "C10H8ClN", "space_group": "Pca2_1", "property": "band gap", "method": {"name": "HSE06, without phonons or spin–orbit coupling, but for the values that name the coupling", "program": "dft", "known_error": ""}, "notes": ["Coordinates of k are in the reciprocal axes of the conventional cell."], "structure": {"cell": {"a": 12.311, "b": 5.017, "c": 13.023}, "sites": [["C", "4a", 0.0687, 0.1472, 0], ["C", "4a", 0.0712, 0.0946, 0.1059], ["C", "4a", 0.1048, 0.3203, 0.3618], ["C", "4a", 0.1339, 0.0065, 0.9339], ["C", "4a", 0.1402, 0.9045, 0.1448], ["C", "4a", 0.1584, 0.4211, 0.5448], ["C", "4a", 0.1695, 0.4751, 0.4384], ["C", "4a", 0.2049, 0.8044, 0.9698], ["C", "4a", 0.208, 0.759, 0.078], ["C", "4a", 0.2188, 0.5628, 0.614], ["H", "4a", 0.0148, 0.2984, 0.97], ["H", "4a", 0.018, 0.2072, 0.1561], ["H", "4a", 0.0192, 0.3797, 0.3629], ["H", "4a", 0.1072, 0.1073, 0.3789], ["H", "4a", 0.102, 0.2677, 0.5697], ["H", "4a", 0.1366, 0.3545, 0.2851], ["H", "4a", 0.1448, 0.8635, 0.2265], ["H", "4a", 0.2124, 0.5292, 0.6961], ["N", "4a", 0.2343, 0.6628, 0.4024], ["Cl", "4a", 0.1274, 0.0732, 0.8035]], "relaxed_in": "r²SCAN+rVV10", "starting_structure": "a measured one from the Crystallography Open Database"}, "values": {"band_gap_eV": 3.83, "gap_type": "direct", "valence_top_at": "zone-boundary point k = (0, 0.5, 0)", "conduction_bottom_at": "zone-boundary point k = (0, 0.5, 0)", "least_direct_gap_eV": 3.83, "band_gap_with_spin_orbit_eV": 3.83}, "ground_state": {"method": "r²SCAN+rVV10", "program": "dft", "energy_above_hull_meV_per_atom": 237, "band_gap_eV": 3.13, "magnetic_order": "none"}, "notes_on_the_results": {"notes": ["The valence bands are as high at the zone-boundary point k = (0.5, 0.5, 0), to within 0.01 eV.", "Spin–orbit coupling doesn't change the gap in r²SCAN on this structure, and so is taken not to change HSE06's.", "The remaining notes are on the crystal's structure and ground state.", "Its volume ends 5% smaller than in the measured structure from which it began. The calculation leaves out thermal and zero-point expansion."]}, "run_times": {"this_property": ["HSE06 single point with band energies (80 atoms, 8 k-points, bands at 4 k-points): 63 s on 32 vCPUs (Intel Xeon).", "r²SCAN single point, 2 runs (80 atoms): 11 s (12 k-points) and 65 s (60 k-points) on 16 vCPUs.", "r²SCAN single point with band energies, 2 runs (80 atoms, 12 k-points): 20 s (bands at 17 k-points) and 45 s (bands at 52 k-points) on 16 vCPUs (AMD EPYC).", "r²SCAN+SOC single point with band energies (80 atoms, 12 k-points, with a search for the band edges over many further k-points): 3.6 min on 16 vCPUs (AMD EPYC).", "Together these used 2.1 vCPU-hours.", "Of these, the runs added for a study of the band edges with spin–orbit coupling (methods run: r²SCAN, r²SCAN+SOC) used 95 vCPU-minutes.", "A calculation may also rest on runs that weren't added for it."]}}